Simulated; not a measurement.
{"formula": "Cs2Pt", "space_group": "P6_3/mmc", "property": "Seebeck coefficient against doping and temperature", "of": {"carriers": "holes"}, "method": {"name": "Boltzmann equation at a constant relaxation time, on r²SCAN's bands with spin–orbit coupling", "program": "The DFT code and BoltzTraP2 26.3.1", "known_error": "In our only tests with gaps over 1 eV in r²SCAN, on three oxides and TiCoSb, whose gaps reach 2.2 eV, it fell short of all 14 measured coefficients, typically by a third."}, "notes": ["BoltzTraP2 interpolated the bands from 325 k-points that symmetry leaves distinct, and misses further points near the edges by about 3 meV.", "In an intermetallic compound of a transition metal, HSE06 can make the gap far too wide.", "Each mass is that of one parabolic band with as many holes and the same conductivity or Seebeck coefficient.", "The values without an axis are for grains of all orientations side by side.", "While one sign of carrier conducts, the coefficient depends on how the relaxation time changes with energy, and not on its length. The second set of values has scattering in proportion to the density of states, which in doped crystals missed measurements by more, nearly always falling short, and sometimes had the wrong sign.", "Doping only moves the Fermi level in the static crystal's bands, which is crude at 10²¹ per cm³. Phonon drag and polarons are left out, and whether the crystal can be so doped or so heated isn't calculated.", "The remaining notes are on the crystal's structure and ground state.", "A real form can lie above another if it is made at high pressure or temperature. DFT can also misrank two forms, as r²SCAN puts rutile above anatase, and hcp Co above bcc.", "In an intermetallic compound, boride, carbide or silicide of a transition metal, the gap in r²SCAN can be too wide as well as too narrow.", "With spin–orbit coupling a gap in r²SCAN is usually too narrow, so it needn't be nearer the real one than the gap without."], "caution": "Some of these results are doubtful; see the notes after them.", "values": {"net_doping_per_cm3": [1e+18, 1e+19, 1e+20, 1e+21], "seebeck_coefficient_microvolt_per_K": {"300 K": [780, 582, 387, 210], "600 K": [873, 675, 477, 280], "900 K": [506, 703, 509, 311]}, "seebeck_coefficient_with_scattering_by_density_of_states_microvolt_per_K": {"300 K": [652, 454, 258, 84], "600 K": [789, 590, 393, 203], "900 K": [-171, 637, 459, 265]}, "seebeck_coefficient_by_axis_microvolt_per_K": {"a": {"300 K": [757, 559, 364, 194], "600 K": [874, 675, 477, 283], "900 K": [626, 708, 513, 315]}, "c": {"300 K": [816, 618, 421, 230], "600 K": [873, 674, 476, 277], "900 K": [372, 696, 504, 305]}}, "conductivity_over_relaxation_time_1e18_per_ohm_m_s": {"300 K": [0.0035, 0.035, 0.34, 2.9], "600 K": [0.0019, 0.019, 0.19, 1.8], "900 K": [0.0018, 0.014, 0.14, 1.4]}, "conductivity_over_relaxation_time_by_axis_1e18_per_ohm_m_s": {"a": {"300 K": [0.0032, 0.032, 0.31, 2.4], "600 K": [0.0016, 0.016, 0.16, 1.5], "900 K": [0.0014, 0.012, 0.12, 1.2]}, "c": {"300 K": [0.0042, 0.042, 0.42, 3.9], "600 K": [0.0025, 0.025, 0.25, 2.4], "900 K": [0.0025, 0.018, 0.18, 1.8]}}, "undoped_seebeck_coefficient_microvolt_per_K": {"900 K": -898}, "undoped_seebeck_coefficient_with_scattering_by_density_of_states_microvolt_per_K": {"900 K": -930}, "undoped_seebeck_coefficient_by_axis_microvolt_per_K": {"a": {"900 K": -865}, "c": {"900 K": -918}}, "undoped_conductivity_over_relaxation_time_1e18_per_ohm_m_s": {"900 K": 0.0037}, "undoped_conductivity_over_relaxation_time_by_axis_1e18_per_ohm_m_s": {"a": {"900 K": 0.0021}, "c": {"900 K": 0.007}}, "undoped_carriers_of_each_sign_per_cm3": {"900 K": 9.4e+16}, "fermi_level_below_the_valence_band_top_eV": {"300 K": [-0.17, -0.11, -0.05, 0.02], "600 K": [-0.41, -0.29, -0.18, -0.05], "900 K": [-0.67, -0.5, -0.32, -0.14]}, "conductivity_mass_in_electron_masses": {"300 K": [8.0, 8.0, 8.2, 9.6], "600 K": [15, 15, 15, 16], "900 K": [20, 20, 20, 21]}, "seebeck_mass_in_electron_masses": {"300 K": [9.2, 9.2, 9.4, 10], "600 K": [9.5, 9.5, 9.4, 9.4], "900 K": [8.1, 8.1, 8.1, 8.0]}, "highest_power_factor_over_relaxation_time_1e10_W_per_m_K2_s": {"300 K": 13, "600 K": 14, "900 K": 13}, "doping_at_that_power_factor_per_cm3": {"300 K": 1e+21, "600 K": 1e+21, "900 K": 1e+21}, "seebeck_coefficient_at_that_power_factor_microvolt_per_K": {"300 K": 210, "600 K": 280, "900 K": 311}, "gap_of_these_bands_eV": 1.58}, "structure": {"cell": {"a": 5.776, "c": 7.898}, "sites": [["Cs", "2a", 0, 0, 0], ["Cs", "2c", "1/3", "2/3", 0.25], ["Pt", "2d", "1/3", "2/3", 0.75]], "relaxed_in": "r²SCAN", "starting_structure": "a calculated one from the Materials Project"}, "ground_state": {"method": "r²SCAN", "program": "dft", "energy_above_hull_meV_per_atom": 66, "magnetic_order": "none"}, "notes_on_the_results": {"notes": ["The undoped crystal's own electrons and holes change the coefficient by 10 μV/K or more up to 10¹⁸ per cm³ at 900 K, and the second set's often at heavier doping and lower temperature too. Those values hang on the gap, and on giving electrons and holes the same relaxation time. HSE06 gives these bands a gap of 2.17 eV.", "The holes are so heavy that they may hop rather than move in bands, which the calculation assumes.", "The bands have a gap of 1.58 eV, against a gap of 2.04 eV without spin–orbit coupling.", "Within 0.3 eV of their top, the valence bands have maxima at Γ (one valley, shared by 2 bands), at Γ (one valley, 0.06 eV lower) and at a point near k = (0, 0, 0.35) (2 valleys, 0.16 eV lower). Here k is in the reciprocal axes of the conventional cell. Valleys with a barrier of under 15 meV between them count as one.", "The undoped values hang on the gap, and the coefficient above all on the assumption that electrons and holes have the same relaxation time. At 900 K they hold only for a perfect crystal, since a real one's defects can outnumber so few carriers. At 900 K the coefficient can be tens of μV/K off, since the sums count no state over 18 kT from the Fermi level. At 300 and 600 K the gap is too wide for the sums to give them.", "The highest power factor is sought among the dopings of 10¹⁷ to 10²¹ per cm³ that give the coefficient the carriers' own sign, and leave the Fermi level within 0.5 eV of the gap. At 300, 600 and 900 K it is still rising at one of those limits.", "The remaining notes are on the crystal's structure and ground state.", "Another structure of this formula, one from our own calculations in space group Pnma, lies 35 meV per atom below the crystal."]}, "run_times": {"this_property": ["r²SCAN+SOC single point with band energies, 4 runs (6 atoms, 48 k-points): from 9 s (bands at 24 k-points) to 20 s (bands at 116 k-points) on 16 vCPUs (AMD EPYC), summing to 61 s.", "BoltzTraP2, band interpolation and Boltzmann transport (6 atoms, 14 bands, 325 irreducible k-points): 25 s on 4 vCPUs (AMD EPYC).", "BoltzTraP2, band interpolation and search for valleys (6 atoms, 14 bands, 325 irreducible k-points): 20 s on 4 vCPUs (AMD EPYC).", "Together these used 19 vCPU-minutes."]}}